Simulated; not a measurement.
{"formula": "Sc3ZrCu8", "space_group": "P3m1", "property": "electric field gradients and quadrupole couplings", "method": {"name": "r²SCAN", "program": "dft", "known_error": "In our tests on 74 crystals, 83 quadrupole couplings of various elements lay typically 10% from the measured ones, and within 25% four times in five, though small ones can be far off."}, "notes": ["The gradients are for atoms at rest. Vzz is the tensor's principal value of largest size. A coupling is the size of eQVzz/h, for the isotope's tabulated quadrupole moment Q (Stone, IAEA, INDC(NDS)-0833, 2021). A site's number counts its element's sites in the structure's order."], "caution": "Some of these results are doubtful; see the notes after them.", "structure": {"cell": {"a": 5.012, "c": 8.132}, "sites": [["Sc", "1a", 0, 0, 0], ["Sc", "1a", 0, 0, 0.3892], ["Sc", "1b", "1/3", "2/3", 0.4928], ["Zr", "1b", "1/3", "2/3", 0.8827], ["Cu", "1c", "2/3", "1/3", 0.441], ["Cu", "1c", "2/3", "1/3", 0.9408], ["Cu", "3d", 0.499, 0.501, 0.1905], ["Cu", "3d", 0.8346, 0.1654, 0.6911]], "relaxed_in": "r²SCAN", "starting_structure": "a calculated one from the Alexandria database"}, "values": {"sites": {"Sc1": {"Vzz_1e21_V_per_m2": 0.48, "asymmetry": 0.0, "isotope": "45Sc", "quadrupole_coupling_size_MHz": 2.55, "highest_NQR_line_MHz": 0.547}, "Sc2": {"Vzz_1e21_V_per_m2": -0.33, "asymmetry": 0.0, "isotope": "45Sc", "quadrupole_coupling_size_MHz": 1.76, "highest_NQR_line_MHz": 0.377}, "Sc3": {"Vzz_1e21_V_per_m2": -0.35, "asymmetry": 0.0, "isotope": "45Sc", "quadrupole_coupling_size_MHz": 1.86, "highest_NQR_line_MHz": 0.398}, "Zr": {"Vzz_1e21_V_per_m2": -1.22, "asymmetry": 0.0, "isotope": "91Zr", "quadrupole_coupling_size_MHz": 5.17, "highest_NQR_line_MHz": 1.55}, "Cu1": {"Vzz_1e21_V_per_m2": -3.1, "asymmetry": 0.0, "Vzz_axis": "along c", "isotope": "63Cu", "quadrupole_coupling_size_MHz": 16.5, "highest_NQR_line_MHz": 8.26}, "Cu2": {"Vzz_1e21_V_per_m2": -2.35, "asymmetry": 0.0, "Vzz_axis": "along c", "isotope": "63Cu", "quadrupole_coupling_size_MHz": 12.5, "highest_NQR_line_MHz": 6.26}, "Cu3": {"Vzz_1e21_V_per_m2": -2.28, "asymmetry": 0.58, "Vzz_axis": "at right angles to c", "isotope": "63Cu", "quadrupole_coupling_size_MHz": 12.2, "highest_NQR_line_MHz": 6.41}, "Cu4": {"Vzz_1e21_V_per_m2": -1.96, "asymmetry": 0.41, "Vzz_axis": "at right angles to c", "isotope": "63Cu", "quadrupole_coupling_size_MHz": 10.4, "highest_NQR_line_MHz": 5.34}}}, "ground_state": {"method": "r²SCAN", "program": "dft", "energy_above_hull_meV_per_atom": 30, "magnetic_order": "none"}, "notes_on_the_results": {"notes": ["By Löwdin's projections, Cu1's d orbitals hold 9.72 electrons, and dxy + dx²−y² − (dxz + dyz)/2 − dz² is −0.03, with z along the axis of Vzz; Cu2's d orbitals hold 9.70 electrons, and dxy + dx²−y² − (dxz + dyz)/2 − dz² is −0.04, with z along the axis of Vzz; Cu3's d orbitals hold 9.71 electrons, and dxy + dx²−y² − (dxz + dyz)/2 − dz² is −0.02, with z along the axis of Vzz. These counts move charge from anions to cations, so they compare only between sites with like neighbours, and to about 0.03 electron. A positive imbalance makes Vzz more positive, but uneven p orbitals, which aren't counted, often outweigh it.", "At Sc1, Sc2, Sc3 and Zr, a coarser mesh of k-points may change the gradient by up to a quarter, or by 0.04 × 10²¹ V/m² where it is small."]}, "run_times": {"this_property": ["r²SCAN single point with electric field gradients (12 atoms, 1,352 k-points): 27 s on 16 vCPUs (AMD EPYC).", "r²SCAN single point with electric field gradients (12 atoms, 600 k-points): 51 s on 4 vCPUs (AMD EPYC).", "r²SCAN single point (12 atoms, 600 k-points): 64 s on 4 vCPUs (AMD EPYC).", "Together these used 15 vCPU-minutes."]}}